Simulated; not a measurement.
{"formula": "RbTeF6", "space_group": "R-3m", "property": "refractive index and optical absorption", "method": {"name": "r²SCAN by independent particles, moved to HSE06's gap, without excitons, local fields, phonons or spin–orbit coupling", "program": "dft", "known_error": "We have no test on magnets, and in our tests on 54 other crystals with direct gaps over 1.2 eV, it missed the refractive index measured below the gap by 3% on average."}, "notes": ["The onsets share the error of HSE06's gap. We have no test on such magnets, and in our tests on 44 magnetic insulators of 3d metals HSE06 missed the measured gap by 0.7 eV on average.", "The remaining notes are on the crystal's structure and ground state.", "r²SCAN can choose the wrong magnetic order, or give one to a crystal that really has none."], "caution": "Some of these results are doubtful; see the notes after them.", "structure": {"cell": {"a": 7.854, "c": 7.779}, "sites": [["Rb", "3a", 0, 0, 0], ["Te", "3b", 0, 0, 0.5], ["F", "18h", 0.1155, 0.8845, 0.6505]], "relaxed_in": "r²SCAN", "starting_structure": "a calculated one from the Alexandria database"}, "values": {"refractive_index_at_long_wavelengths": 1.6, "electronic_permittivity": 2.55, "refractive_index_at_589_nm": 1.33, "refractive_index_at_589_nm_by_polarisation": {"across c": 1.37, "along c": 1.26}, "birefringence_at_long_wavelengths": 0.05, "birefringence_at_589_nm": 0.11, "abbe_number": null, "onset_of_direct_absorption_at_1_per_μm_eV": 1.6, "onset_above_band_gap_eV": 0.02, "onset_of_direct_absorption_at_10_per_μm_eV": 1.76, "direct_absorption_at_589_nm_per_μm": 0.06, "efficiency_of_an_ideal_solar_cell_0.5_μm_thick_by_direct_absorption_percent": 11.8}, "ground_state": {"method": "r²SCAN", "program": "dft", "energy_above_hull_meV_per_atom": 66, "magnetic_order": "antiferromagnetic"}, "notes_on_the_results": {"notes": ["Every transition is moved up by 0.94 eV, which makes the least direct gap 1.59 eV, as in HSE06. That is also its band gap, to within 0.02 eV.", "The transition across r²SCAN's least direct gap is forbidden or nearly so: its Kane energy 2|p|²/m is under 0.01 eV. No transition at that point up to 3.0 eV higher has a mean Kane energy of 1 eV.", "The polarisations' onsets lie close together: their spread, from where one reaches 1 per μm to where all do, is 0.02 eV.", "Light of 589 nm lies above the direct gap, so the index there is the real part of a complex one, which we haven't tested and which can change fast with the wavelength. The mean index rises by 0.8147 from 656 to 486 nm, for an Abbe number of 0.4, which doesn't count, since the crystal absorbs at or near those wavelengths.", "The mean indices, the absorption, its onsets and the efficiency are from n and k averaged over the three principal polarisations, whose permittivities are the eigenvalues of the complex tensor. The electronic permittivity is the mean of those eigenvalues in the static limit, and so needn't be the mean index squared. At 589 nm the three polarisations have indices of 1.26, 1.37 and 1.37, and coefficients 4πk/λ of 0.15, 0.01 and 0.01 per μm. Where the polarisations differ much, a real film or powder can be far from their mean, depending on its grains' size and orientation.", "Sunlight (AM1.5G) offers 26.4 mA/cm² above the band gap of 1.58 eV, of which a film 500 nm thick on a mirror, with no reflection at its front, absorbs 10.2. With only the radiative loss of a perfect absorber with that gap, a film's efficiency would be 11.8%. That is as uncertain as the absorption near the edge.", "The shift exceeds the gap that it corrects, so the strength of the absorption near the edge is uncertain. Where that absorption is strong, the index is uncertain too, even at long wavelengths. In a magnet one shift for all transitions is crude, and those within an ion's own shell, which colour many such crystals, are missing. If p, d or f levels of Te form a band edge, spin–orbit coupling mixes them, which can brighten a weak or forbidden transition, though not one that parity forbids.", "The remaining notes are on the crystal's structure and ground state.", "The crystal's relaxation began in space group C2/m with 8 atoms in the primitive cell, and ended within 0.03 Å of the higher symmetry of space group R-3m.", "Each spin is spread over several atoms or lies between them. The spin density's absolute value adds up to 1.07 μB per formula unit, and the moments within atomic spheres, without their signs, to 0.82. The state that counts as parallel spins has a net moment of 1.00 μB per formula unit.", "Where a spin is spread over several atoms, as here, the gap in r²SCAN was typically about half of HSE06's in our tests.", "By the formula's charges, its Te has a partly filled s shell, so in the real crystal those ions may split into two valences, and have no moments. In our tests the lowest forms of BaBiO₃, SrBiO₃ and BiO₂ had two Bi sites and no moments."]}, "run_times": {"this_property": ["HSE06 single point with band energies (32 atoms, 15 k-points, bands at 5 k-points, spin-polarised): 1.8 min on 16 vCPUs (Intel Xeon).", "r²SCAN single point with independent-particle optics (32 atoms, 80 k-points, 111 empty bands, k·p interpolation between the k-points, spin-polarised): 62 min on 16 vCPUs (Intel Xeon).", "r²SCAN single point with independent-particle optics (32 atoms, 80 k-points, 1 k-point for the optics, 43 empty bands, spin-polarised): 7.5 min on 4 vCPUs (Intel Xeon).", "Together these used 18 vCPU-hours."]}}